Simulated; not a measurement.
{"formula": "ZnCr2TiO6", "space_group": "R3", "property": "magnetocrystalline anisotropy and orbital moments", "method": {"name": "r²SCAN with spin–orbit coupling, in the projected form, by second variation, without the spins' canting", "program": "dft", "known_error": "On insulators with first-row d³ or high-spin d⁵ ions in our tests, it missed the measured anisotropy by up to 0.35 meV per magnetic atom. On eight of those in the DFT code, second variation missed by up to 0.13 meV, which was half of that crystal's measured value, and gave the wrong sign for one with a tiny anisotropy. r²SCAN has no unique form for spins that can tilt. On 60 random magnets with small cells, in the DFT code but with older PAW data and coarser k-meshes, the spin–orbit part in its multicollinear form, which we trust less, differed from the projected form's by a median of 21%, and had the other sign for 6."}, "notes": ["The anisotropy is for 0 K, and includes the dipolar energy. We haven't tested the orbital moments against measurements.", "An element's sites are numbered as they come in the structure.", "The remaining notes are on the crystal's structure and ground state.", "In our tests on oxides, the gap in r²SCAN with a U missed measured ones by 0.5 eV on average, and was about as often too wide as too narrow.", "r²SCAN+U can choose the wrong magnetic order, or give one to a crystal that really has none."], "caution": "Some of these results are doubtful; see the notes after them.", "structure": {"cell": {"a": 5.045, "c": 13.645}, "sites": [["Zn", "3a", 0, 0, 0], ["Cr", "3a", 0, 0, 0.2161], ["Cr", "3a", 0, 0, 0.7173], ["Ti", "3a", 0, 0, 0.5135], ["O", "9b", -0.0013, 0.3151, 0.1249], ["O", "9b", 0.0484, 0.6854, 0.2863]], "relaxed_in": "r²SCAN+U (U = 1 eV on Cr and 1.4 eV on Ti)", "starting_structure": "a calculated one from the Alexandria database"}, "values": {"anisotropy_constant_MJ_per_m3": -0.013, "anisotropy_energy_meV_per_magnetic_atom": -0.0042, "easy_plane_at_right_angles_to": "c", "direction_is_clear_of_the_known_error": false, "spin_magnetisation_T": 0.7, "orbital_moments_μB": {"spins along c": {"Cr1": -0.023, "Cr2": -0.023}, "spins along a": {"Cr1": -0.022, "Cr2": -0.023}}}, "ground_state": {"method": "r²SCAN+U", "program": "dft", "energy_above_hull_meV_per_atom": 70, "magnetic_order": "ferromagnetic"}, "notes_on_the_results": {"notes": ["Spin–orbit coupling is added to the collinear state by second variation. In r²SCAN the spin moments within atomic spheres are Cr1 2.40, Cr2 2.44, Ti 0.06 μB. This calculation leaves out the U, so its moments and gap differ from the ground state's. Without spin–orbit coupling, and on a rough k-mesh, the gap is about 2.1 eV.", "The spins come out lying in the plane at right angles to c. Along c they cost 0.0042 meV per magnetic atom more, so K = −0.0135 MJ/m³. K is less than semilocal functionals usually miss by in an insulator, so which direction is easier isn't settled.", "In meV per magnetic atom, the energy along a less that along c is made of −0.0058 from spin–orbit coupling in second variation and +0.0016 from the dipolar fields between the atoms (without a sample's shape). Half the change in each element's spin–orbit energy is Zn −0.0002, Cr −0.0052, Ti −0.0009, O +0.0005. That splits what two elements cause together equally between them, and would add up to the first part if second order were exact.", "Orbital moments are means over a site's atoms, projected on orthogonalised (Löwdin) atomic orbitals, in second variation, and positive where parallel to the atom's spin.", "The anisotropy field 2|K|/M would be 0.049 T, but no field, magnetic hardness or energy product is given as a value, since K's sign isn't settled.", "The dipolar part is summed over the spin density of the run without spin–orbit coupling. It leaves out each atom's field on itself, taking an atom to be all the points that lie nearest to it. With touching spheres as the atoms, it would be +0.0024 meV per magnetic atom, in place of +0.0016.", "In its projected form, r²SCAN sees the spin density only along the direction that is being tested, so a tilt of the spins away from that direction has no exchange field. Symmetry lets the spins cant when they lie along some of these directions. The projected form leaves out the energy of that canting, which can exceed the whole anisotropy, and reverse its sign. Second variation in the multicollinear form, which includes canting but can also give an ion a false anisotropy, above all one of spin ½, would make the whole energy along a less that along c −0.061 meV per magnetic atom, in place of −0.004.", "The finest k-mesh has 784 points, with a smearing of 0.05 eV. The directions are compared by their free energies at that smearing. The PAW data and the cutoff, of 594 eV, are the defaults of the DFT code."]}, "run_times": {"this_property": ["r²SCAN single point (10 atoms, 98 k-points, spin-polarised): 24 s on 4 vCPUs (Intel Xeon).", "NumPy and SciPy, dipolar sum over the spin density: 8 s on 4 vCPUs (Intel Xeon).", "r²SCAN single point with force-theorem magnetic anisotropy, continued from the converged state, 3 runs (10 atoms, 98 k-points, spin-polarised): from 38 s to 2.8 min (784-point k-mesh for the non-self-consistent bands) on 4 vCPUs (Intel Xeon), summing to 6.1 min.", "Together these used 27 vCPU-minutes."]}}